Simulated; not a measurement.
{"formula": "RbMnSbCl6", "space_group": "P312", "property": "magnetic ordering temperature, exchange couplings and magnons", "method": {"name": "r²SCAN+U+rVV10 (U = 1.7 eV on Mn) fit to collinear orders' energies, with a classical Monte Carlo", "program": "The DFT code and UppASD 6.0.2", "known_error": "On oxides and fluorides with a U it was mostly too low, and came within a quarter of the measured ordering temperature for 7 of 9 in our first test but only 1 of 11 in a second, where it gave 0.1 to 2 times the measured one, and it was far too high for a ferromagnetic iodide."}, "notes": ["These values belong to the calculated collinear order, which may well not be the real one, and another order would have others.", "The couplings are from the energies of collinear orders, with the relaxed crystal held. 10 runs were made, in cells of up to 36 atoms. The k-meshes have 12 to 32 points.", "The model leaves out anisotropy, which can hold a collinear order against a small gain.", "The Curie–Weiss temperature is much rougher than an ordering temperature, and can have the wrong sign where couplings compete.", "A coupling's neighbours are the number of such pairs that an atom of its first site has, on average.", "With the same couplings, quantum spins S would have mean-field and Curie–Weiss temperatures (S + 1)/S times as large as these classical ones.", "With a U the couplings and magnons may still be too strong. Classical spins order too low, which can hide that in the temperature.", "The values leave out spin–orbit coupling.", "The remaining notes are on the crystal's structure and ground state.", "In our tests on five chlorides and bromides, the gap in r²SCAN with a U was up to 1.5 eV too narrow.", "With spin–orbit coupling a gap in r²SCAN+U+rVV10 is usually too narrow, so it needn't be nearer the real one than the gap without.", "r²SCAN+U+rVV10 can choose the wrong magnetic order, or give one to a crystal that really has none."], "caution": "Some of these results are doubtful; see the notes after them.", "structure": {"cell": {"a": 6.77, "c": 7.025}, "sites": [["Rb", "1a", 0, 0, 0], ["Mn", "1d", "1/3", "2/3", 0.5], ["Sb", "1f", "2/3", "1/3", 0.5], ["Cl", "6l", 0.0132, 0.3792, 0.7118]], "relaxed_in": "r²SCAN+U+rVV10 (U = 1.7 eV on Mn)", "starting_structure": "a calculated one from the Alexandria database"}, "values": {"neel_temperature_K": null, "mean_field_temperature_K": null, "curie_weiss_temperature_K": -1.8, "model_keeps_the_order": false, "magnon_bandwidth_meV": null, "mean_spins_with_what_they_induce_μB": {"Mn": 5.0}, "chief_couplings": [{"pair": "Mn–Mn", "distance_Å": 6.77, "neighbours": 6, "spins": "67% opposed", "J_meV": -0.07}, {"pair": "Mn–Mn", "distance_Å": 7.03, "neighbours": 2, "spins": "opposed", "J_meV": -0.02}]}, "ground_state": {"method": "r²SCAN+U+rVV10", "program": "dft", "energy_above_hull_meV_per_atom": 43, "magnetic_order": "antiferromagnetic", "kind_of_order_is_decided_in_this_method": false}, "notes_on_the_results": {"notes": ["They are fitted to E = −Σ J e·e over pairs of unit vectors, so a positive J favours parallel spins. There are 2 couplings, out to 7.0 Å, which take in those of longer bonds. The fit misses the energies by 0.01 meV per spin, where those energies span 0.33 meV per spin.", "All of one atom's couplings add up to: Mn +0.18 meV. In such a sum each counts as positive where it favours this order. In the model, parallel spins lie 0.33 meV per spin above this order, with the structure held.", "Cooled in UppASD, the model ends in a spiral or canted state, 0.04 meV per spin below this order. That gain is 28.3% of the cooled state's energy. In that state the Mn–Mn pairs at 6.77 Å that are parallel in this order have a mean cosine of −0.50, and the Mn–Mn pairs at 6.77 Å that are opposed in this order have a mean cosine of −0.50.", "In a classical Monte Carlo (UppASD) the cooled state orders at 0.50 K, against 0.98 K in mean field. Since that state isn't the collinear order that was calculated, neither of its temperatures is given as a value.", "The remaining notes are on the crystal's structure and ground state.", "The magnetic order is undecided, since the lowest states are too close to rank with confidence.", "The gap depends on the order: in r²SCAN+U+rVV10 and on the same k-points, another state, with a net moment of 5.0 μB per formula unit, has a gap that is 0.06 eV narrower."]}, "run_times": {"this_property": ["r²SCAN+U+rVV10 single point, 8 runs (spin-polarised): from 11 s (18 atoms, 16 k-points) to 24 s (36 atoms, 12 k-points) on 16 vCPUs, summing to 2.1 min.", "r²SCAN+U+rVV10 single point, 2 runs (18 atoms, 32 k-points, spin-polarised): 26 to 48 s each on 4 vCPUs (Intel Xeon).", "UppASD, classical Heisenberg Monte Carlo temperature scan with the model's ground state (2 spins and 8 couplings per cell, supercells of some thousands of spins): 20 s on 16 vCPUs (Intel Xeon).", "Together these used 43 vCPU-minutes."]}}